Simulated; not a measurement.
{"formula": "YPdIn4", "space_group": "Cmcm", "property": "optical response and colour of a metal", "method": {"name": "r²SCAN", "program": "dft", "known_error": "In our tests on 21 metals, its reflectance near 633 nm missed the measured one by 4 percentage points in the median, but by 19 to 28 in copper, TiN and AuAl₂, and in an earlier test by 38 in VN."}, "notes": ["The spectrum is that of independent particles, without local fields or spin–orbit coupling. The free electrons' damping isn't calculated, but taken as 0.1 eV. The transitions between bands are smeared by 0.1 eV, and their lifetimes, which would smooth peaks and dips, are left out.", "A reflectance is a flat surface's at normal incidence, and the colour is that of its mirror reflection in daylight. They and ε are means over polarisations. The film is free-standing and has that mean ε, and the sunlight is AM1.5G. The sphere is far smaller than the wavelength, and a value for a range is a mean over photon energy.", "The lowest plasmon is taken as the first energy at which ε₁ rises through zero with an ε₂ under 2, or under 5 if that zero is sharp. The strongest peak of energy loss can lie far higher. Over 8 eV ε₁ often grazes zero, so the plasmon can be many eV wide, and another zero could have counted. Its energy hasn't been tested against measurement."], "structure": {"cell": {"a": 4.448, "b": 16.516, "c": 7.5}, "sites": [["Y", "4c", 0, 0.3746, 0.25], ["Pd", "4c", 0, 0.727, 0.25], ["In", "4a", 0, 0, 0], ["In", "4c", 0, 0.5644, 0.25], ["In", "8f", 0, 0.1819, 0.0487]], "relaxed_in": "r²SCAN", "starting_structure": "a calculated one from the Alexandria database"}, "values": {"unscreened_plasma_energy_of_free_electrons_eV": 4.13, "least_unscreened_plasma_energy_over_polarisations_eV": 3.17, "polarisation_of_plasmon_and_onset": "along a", "lowest_plasmon_eV": 11.94, "interband_onset_eV": null, "reflectance_percent": {"450 nm": 63, "550 nm": 66, "633 nm": 65, "650 nm": 64}, "permittivity_at_633_nm": {"ε1": -7.5, "ε2": 31}, "interband_ε2": {"0.5 eV": 74, "0.75 eV": 50, "1 eV": 39, "1.25 eV": 36, "1.5 eV": 39, "2 eV": 30, "3 eV": 14, "5 eV": 5.5}, "plasmonic_quality_−ε1/ε2_at_633_nm": 0.24, "colour_CIELAB": {"L*": 85, "a*": -1, "b*": 2, "C*": 3}, "sunlight_absorbed_by_an_opaque_piece_percent": 34, "daylight_through_a_10_nm_film_percent": 16, "width_of_hyperbolic_range_eV": 0.0, "absorption_of_a_small_sphere_in_water_um2_per_um3": {"400 to 700 nm": 12, "700 to 1350 nm": 3.8}, "mean_interband_ε2_from_800_to_2500_nm": 45}, "ground_state": {"method": "r²SCAN", "program": "dft", "energy_above_hull_meV_per_atom": 35, "magnetic_order": "none"}, "notes_on_the_results": {"notes": ["The free electrons' plasma energy is 4.13 eV (5.1 along a, 3.2 along b and 3.9 along c). The plasmon is given for light polarised along a, where the crystal conducts best. With the transitions between bands, the lowest plasmon lies at 11.94 eV, where that polarisation's ε₁ rises through zero and ε₂, with the free electrons' part, is 0.46.", "For light polarised along a, the ε₂ of the transitions between bands is already over 1 at 0.3 eV, the lowest energy that is looked at, so no onset is given. A clear window, in which it stays under 1 just above the plasmon, is looked for only where the plasmon lies under 5 eV.", "At 633 nm, depending on the polarisation, it reflects 58% along a, 68% along b and 67% along c, a contrast of 10 points.", "The absorption of a small sphere of it in water has no strong, clear peak between 0.5 and 5 eV, but rises to 97 μm² per μm³ by 5 eV. The sphere's plasmon needs ε₁ near −3.5 and a small ε₂.", "From 0.56 eV to 1.78 eV, ε₁ is negative for one polarisation and positive for another. But to count as hyperbolic it has to be larger in size than ε₂ in both, and no such range is 0.05 eV wide. Within that stretch it comes nearest at 0.80 eV, where ε is −36 + 44i along a, 17 + 49i along b and −22 + 59i along c."]}, "run_times": {"this_property": ["r²SCAN single point with independent-particle optics (12 atoms, 240 k-points, 120-point k-mesh for the optics, 180 bands, k·p interpolation between the k-points): 2.7 min on 4 vCPUs (Intel Xeon)."]}}